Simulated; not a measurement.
{"formula": "LaCu2Si", "space_group": "P6_3/mmc", "property": "orbital make-up of the electronic states", "method": {"name": "r²SCAN, with Löwdin's projections of the states", "program": "our DFT code", "known_error": "In our tests on 61 crystals, our DFT code and VASP agreed within 0.05 eV on a centre and 1 point on a share nine times in ten, but another choice of orbitals often changes a share by 10 to 60% of itself, and typically moves a centre by 0.1 eV, or by 0.3 for an early metal's d and 0.7 for a metal's p."}, "notes": ["Our DFT code projects the states on free atoms' orbitals, made orthogonal by Löwdin's method, and our own script averages over energy, so counts and shares are approximate.", "A shell's centre is the mean energy of the middle 80% of its filled states, over all its element's atoms, and its marks are the means around their 10% and 90% points. Its count includes its share of the bonds, so a formally empty shell has one too.", "Energies are from the Fermi level, and states are counted down to −12 eV, or −17 for La 5d and Si 3p. A shell may have gaps between its marks, so its centre is a mean and needn't be a level. Weight in a distant band can pull a mark far out, and the centre too.", "Densities of states are of both spins, and are converged to about 5%, except beside narrow peaks and in dips. Those at the Fermi level are averaged over about 0.1 eV, so beside a steep edge they take in its tail.", "The rest of the states lies in shells that aren't named, such as most elements' outer s, or in no orbital, as between the atoms. Most metals' empty p shells aren't projected on, so their neighbours' counts and shares take in part of that weight.", "The d shell of La is wide enough to take in part of the neighbours' states, so its weight in the filled states and at the Fermi level can be too high.", "The f shell of La is empty in the free atom, so its count is mixed in from other states, and its weight in the filled states and at the Fermi level depends much on the projection."], "caution": "The crystal's structure or ground state is in some doubt; see the notes after the results.", "structure": {"cell": {"a": 4.12, "c": 10.125}, "sites": [["La", "2c", "1/3", "2/3", 0.25], ["Cu", "4f", "1/3", "2/3", 0.5484], ["Si", "2a", 0, 0, 0]], "relaxed_in": "r²SCAN", "starting_structure": "a calculated one from the Alexandria database"}, "values": {"filled_shells": {"La 5d": {"electrons_per_atom": 2.3, "centre_eV": -2.15, "lower_mark_eV": -6.5, "upper_mark_eV": -0.2}, "La 4f": {"electrons_per_atom": 0.2, "centre_eV": -2.02, "lower_mark_eV": -4.9, "upper_mark_eV": -0.2}, "Cu 3d": {"electrons_per_atom": 9.7, "centre_eV": -3.62, "lower_mark_eV": -4.7, "upper_mark_eV": -2.7}, "Si 3p": {"electrons_per_atom": 3.4, "centre_eV": -3.23, "lower_mark_eV": -6.0, "upper_mark_eV": -0.8}}, "states_at_the_fermi_level_per_eV_per_atom": 0.38, "mean_states_per_eV_per_atom_in_ranges_from_the_fermi_level": {"−1.5 to 0 eV": 0.53, "−0.3 to 0 eV": 0.53, "0 to 0.3 eV": 0.42, "0 to 1.5 eV": 0.5}, "shares_at_the_fermi_level_percent": {"La 5d": 48, "Si 3p": 18, "Cu 3d": 11, "La 4f": 4, "the rest": 18}, "states_at_the_fermi_level_per_eV_per_atom_of_its_element": {"La 5d": 0.74, "La 4f": 0.068, "Cu 3d": 0.082, "Si 3p": 0.28}}, "ground_state": {"method": "r²SCAN", "program": "our DFT code", "energy_above_hull_meV_per_atom": 83, "magnetic_order": "ferromagnetic", "kind_of_order_is_decided_in_this_method": false}, "notes_on_the_results": {"notes": ["Within 1.5 eV of the Fermi level the density of states, per eV and atom and averaged over about 0.1 eV, is highest (0.82) at +1.00 eV. It stays above half of that from +0.58 to +1.23 eV. Within 1.5 eV of the Fermi level it is lowest (0.22) at +1.45 eV.", "The remaining notes are on the crystal's structure and ground state.", "DFT often gives a metal weak moments that the real one lacks, so this one's may not be real."]}, "run_times": {"this_property": ["Our DFT code, r²SCAN single point with density of states, 2 runs (8 atoms, 2,268-point k-mesh for the density of states, spin-polarised): 39 s (400 k-points) and 66 s (1,350 k-points) on 16 vCPUs (Intel Xeon)."]}}